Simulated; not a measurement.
{"formula": "TeS2", "space_group": "C2", "property": "electric field gradients and quadrupole couplings", "method": {"name": "r²SCAN+rVV10", "program": "dft", "known_error": "In our tests on 74 crystals, 83 quadrupole couplings of various elements lay typically 10% from the measured ones, and within 25% four times in five, though small ones can be far off."}, "notes": ["The gradients are for atoms at rest. Vzz is the tensor's principal value of largest size. A coupling is the size of eQVzz/h, for the isotope's tabulated quadrupole moment Q (Stone, IAEA, INDC(NDS)-0833, 2021).", "Spin–orbit coupling is left out, which can move the gradients at and beside Te. In our tests it moved some heavy elements' by next to nothing, and Bi's in Bi₂Se₃ by over half.", "The remaining notes are on the crystal's structure and ground state.", "The gap in r²SCAN+rVV10 is typically 20 to 30% too narrow, by our tests."], "values": {"sites": {"Te": {"Vzz_1e21_V_per_m2": -103, "asymmetry": 0.21}, "S": {"Vzz_1e21_V_per_m2": -20.7, "asymmetry": 0.78, "Vzz_axis": "at 88° to its shortest bond (to S)", "isotope": "33S", "quadrupole_coupling_size_MHz": 34.8, "highest_NQR_line_MHz": 19.1}}}, "structure": {"cell": {"a": 7.885, "b": 4.171, "c": 4.919, "beta": 89.94}, "sites": [["Te", "2a", 0, 0, 0], ["S", "4c", 0.097, 0.6262, 0.6438]], "relaxed_in": "r²SCAN+rVV10", "starting_structure": "a guess, made by putting other elements into another crystal's structure, and relaxing or resizing it with learned potentials"}, "ground_state": {"method": "r²SCAN+rVV10", "program": "dft", "energy_above_hull_meV_per_atom": 52, "magnetic_order": "none"}, "notes_on_the_results": {"notes": ["By Löwdin's projections, S's p orbital along the axis of Vzz holds 1.78 electrons, and the two across it 1.23 each on average. These counts move charge from anions to cations, so they compare only between sites with like neighbours, and to about 0.03 electron. In our tests such counts followed large changes of a gradient, but not always those of about 10%."]}, "run_times": {"this_property": ["r²SCAN+rVV10 single point with electric field gradients (3 atoms, 486 k-points): 9 s on 4 vCPUs (AMD EPYC).", "r²SCAN+rVV10 single point (3 atoms, 486 k-points): 13 s on 4 vCPUs (AMD EPYC).", "Together these used 88 vCPU-seconds."]}}